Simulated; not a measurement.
{"step": "Ti(CH3CH(CH3)O)N* → Ti(CH3CH(CH3)O)* + N*", "face": "TiN(100)", "about": "Part of a network of reactions for the thermal atomic layer deposition of TiN on itself. The slab was cut from the crystal at rev-vdW-DF2's lattice (a = 4.230 Å), and is 6.4 Å thick, with its lowest 50% of atoms held and N and Ti outermost. In rev-vdW-DF2 it had the lowest surface energy of 6 endings with the film's own formula, of 6 low-index faces that aren't polar, each in its smallest cell. In rev-vdW-DF2's tests of this slab with Cl, CO and an adatom, a finer k-mesh than the energies' moved an energy of adsorption by up to 0.03 eV (1.4%), a wider cell (where the site was the same) by 0.010 eV (0.5%), and more held layers by 0.12 eV (6.2%), where the percentages are of those energies' mean size. Its low work function can bring the program's warning of density in the vacuum, but 7.5 Å more vacuum moved the energies of NH₃, NH₂ and Br by under 0.001 eV (0.1% of their binding). Vibrations are taken on a rigid slab, so by the reduced mass the stretch of a bond to one of its N, other than H's, can be a quarter or more too low.", "method": "Plane-wave PAW DFT in our DFT code. rev-vdW-DF2 made the structures and vibrations, from starts that learned potentials proposed, and r²SCAN+rVV10, optB88-vdW and RPBE are single points on those structures. optB88-vdW is close kin to rev-vdW-DF2, so their agreement shows little, and RPBE has no dispersion, so it binds large fragments too weakly. A star marks what is adsorbed. Each fragment is alone in its cell on a clean face, where a film that grows is crowded and rough. Energies are electronic, with no zero-point energy unless they say so. The slab is Ti48N48, with its lowest 48 atoms held, in a cell of 1.07 nm² by 25 Å, with a dipole correction. Its k-mesh is 2×2 shifted for structures and 3×3 for energies, which are extrapolated from a Gaussian smearing of 0.2 eV. Each energy had a search for lower electronic states. rev-vdW-DF2's also tested for a magnet, and the other methods have spin only where it found one. Wavenumbers are with the slab held still, so by the reduced mass the stretch of a bond to one of its atoms is too low, by up to about half where that atom is much the lighter. Reactants and products are each at their lowest found, and apart, from runs that aren't among those timed here. Atoms count as bonded within 1.22 times the sum of their covalent radii plus 0.1 Å, and hollows of different stacking aren't told apart.", "search": "The learned potential PET-MAD began 18 scans and 40 guesses with the bonds half made, and refined the lowest, which it also tried at 24 other places. Another learned potential climbed from 32 copies of the lowest tops. DFT tried 3 of the lowest paths, and a lower one may exist. Moves between sites and conformers are taken to be faster than the step. One calculator jumped between all these structures, which is the likely cause of any warning on its trajectory's energy.", "known_errors": ["Against 15 barriers of small molecules on Ru, Rh, Ir and NiAl, derived from measurements (three are those of functionals that match molecular beams, one of them RPBE), the mean absolute error was 0.41 eV (46% of the mean size) in rev-vdW-DF2, 0.50 (55%) in r²SCAN+rVV10, 0.35 (39%) in optB88-vdW and 0.16 (18%) in RPBE. On average rev-vdW-DF2 put the 7 from the gas 0.56 eV (77%) too low, the 5 splittings on the surface 0.29 eV (31%) too low and the 3 recombinations 0.28 eV (22%) too high. In rev-vdW-DF2, 29 differences between them of over 0.2 eV (0.87 on average) were 58% off, and 86% had the right sign. So rev-vdW-DF2 missed our pass mark (0.2 eV and 25%, with differences under 50% off and 85% right in sign). RPBE met it. Trends between faces are barely tested. No measured case had a halogen, a precursor or a large ligand, or was on Mo or a silicide.", "In all 26 whole reactions that were checked against tabulated enthalpies (of metal halides, carbonyls and RuO₄), all four methods put the way from the gaseous precursor to the film too far uphill, by a mean 1.6 to 1.9 eV a molecule (47% to 57% of the mean size). Their spread doesn't show this error, and how it's shared among the steps is unknown.", "A random 162 steps were searched again on PET-MAD alone, about three times as hard and from another seed. In rev-vdW-DF2 its top was over 0.1 eV lower (about 14% of a typical barrier) in 24, and that much higher in 11. Only 10 of the lower ones were converged saddles that lead to the products, and those were at most 0.5 eV lower.", "As a test of the program alone, VASP made r²SCAN+rVV10 single points on the same structures for 1099 steps of smaller fragments without spin. Its barriers differed from our DFT code's by a mean 0.004 eV (0.6% of their mean size), and by at most 0.03."], "outcome": "The top is a saddle that was converged on DFT's forces, with a negative curvature along its mode. DFT relaxations from its two sides gave the structures before and after it. Those could stop at 0.05 eV/Å, so either may be a shelf and no true minimum.", "top_above_the_reactants_eV": {"rev-vdW-DF2": 3.26, "r²SCAN+rVV10": 3.47, "optB88-vdW": 3.38, "RPBE": 3.12, "range": "0.35 eV, 11% of their mean size (0.21 eV without RPBE)"}, "reaction_energy_eV": {"rev-vdW-DF2": 2.9, "r²SCAN+rVV10": 3.03, "optB88-vdW": 3.01, "RPBE": 3.03, "range": "0.13 eV, 4% of their mean size (0.13 eV without RPBE)", "signs": "agree"}, "rates": {"about": "By transition-state theory, at kT/h over the highest in free energy of the top and the two sides, with no tunnelling, diffusion or count of equivalent paths. Where two fragments meet, a constant is per site, and is to be multiplied by both coverages. The adsorbate's atoms vibrate harmonically on a rigid slab, with imaginary modes and those under 50 cm⁻¹ raised to that, which understates the entropy of what is loosely bound.", "°C": [200, 300, 400], "forward": {"rev-vdW-DF2_zero_point_change_to_the_top_eV": -0.03, "rev-vdW-DF2_prefactor_over_the_top_at_300_°C_per_s": "3.6e+13", "log10_rate_constant_per_s": {"rev-vdW-DF2": [-20.9, -14.8, -10.5], "r²SCAN+rVV10": [-23.1, -16.7, -12.1], "optB88-vdW": [-22.1, -15.8, -11.4], "RPBE": [-19.4, -13.6, -9.5], "range": [3.7, 3.1, 2.6], "range_without_RPBE": [2.2, 1.9, 1.6]}}, "backward": {"rev-vdW-DF2_zero_point_change_to_the_top_eV": -0.03, "rev-vdW-DF2_prefactor_over_the_top_at_300_°C_per_s": "2.8e+13", "log10_rate_constant_per_s": {"rev-vdW-DF2": [9.9, 10.5, 11.0], "r²SCAN+rVV10": [9.0, 9.8, 10.4], "optB88-vdW": [9.8, 10.5, 11.0], "RPBE": [12.7, 12.9, 13.0], "range": [3.7, 3.1, 2.6], "range_without_RPBE": [0.9, 0.7, 0.6]}}}, "in_rev-vdW-DF2": {"apart": {"Ti(CH3CH(CH3)O)N*": "Ti to 1 N and 4 Ti; O to 1 Ti; N to 1 Ti", "Ti(CH3CH(CH3)O)*": "Ti to 1 N and 4 Ti; O to 1 Ti", "N*": "N to 1 N and 2 Ti"}, "along_the_path": {"before": {"eV_against_the_top_on_the_structures_mesh": -1.68, "parting_Ti1–N13_Å": 1.91, "bonded": "Ti to 1 N and 4 Ti; O to 1 Ti; N to 1 N and 2 Ti"}, "top": {"eV_against_the_top_on_the_structures_mesh": 0.0, "parting_Ti1–N13_Å": 3.42, "bonded": "Ti to 1 N and 4 Ti; N to 1 N and 3 Ti"}, "after": {"eV_against_the_top_on_the_structures_mesh": -0.15, "parting_Ti1–N13_Å": 3.89, "bonded": "Ti to 1 N and 4 Ti; N to 1 N and 2 Ti"}}, "at_the_top": {"bonds_to_the_slab_Å": {"Ti1–N(s)": [1.95], "Ti1–Ti(s)": [2.92, 2.92, 3.1, 3.1], "N13–N(s)": [1.35], "N13–Ti(s)": [2.16, 2.39, 2.62]}, "own_bonds_Å": {"C2–C6": 1.53, "C6–C8": 1.53, "Ti1–O12": 1.82, "C6–O12": 1.41}, "bader_charge_e": -0.3, "bader_charges_e": {"Ti1": 1.07, "C2": 0.02, "C6": 0.55, "C8": 0.02, "O12": -1.16, "N13": -0.75}, "work_function_eV": {"clean": 3.17, "with_it": 3.62}, "d_band_centre_of_the_bonded_atoms_when_clean_eV": 0.79, "moment_of_the_cell_μB": 1.44, "largest_move_of_a_slab_atom_Å": 0.18, "wavenumbers_cm-1": "119i 34 57 63 74 81 159 172 212 227 236 268 350 444 475 551 765 836 896 910 989 1112 1124 1146 1307 1314 1335 1353 1421 1427 1433 1448 2881 2922 2926 2989 2996 3018 3020", "structure_Å": "Ti1 0.00 0.00 1.95; C2 -2.94 -1.33 3.94; H3 -3.20 -1.45 2.87; H4 -3.60 -1.97 4.53; H5 -3.12 -0.28 4.21; C6 -1.48 -1.70 4.16; H7 -1.24 -1.58 5.24; C8 -1.18 -3.14 3.75; H9 -1.77 -3.85 4.35; H10 -0.11 -3.37 3.88; H11 -1.43 -3.27 2.69; O12 -0.64 -0.81 3.45; N13 -2.56 2.11 1.11; Ti(s) -0.24 2.32 -0.09; Ti(s) 2.26 0.55 -0.10; Ti(s) -2.02 -0.42 -0.12; Ti(s) 0.56 -2.00 -0.09; N(s) 0.09 0.16 0.01; Ti(s) -2.81 3.90 -0.06; Ti(s) -4.50 1.40 -0.08; N(s) -2.36 1.77 -0.18"}}, "run_times": ["a search for a fragment's poses with the learned potential PET-MAD (109 atoms): 683 s on 16 vCPUs (AMD EPYC).", "a search for a step's saddles with the learned potential PET-MAD (109 atoms): 1,148 s on 16 vCPUs (Intel Xeon).", "rev-vdW-DF2 search for a saddle and its ends in our DFT code, with the learned potential PET-MAD choosing the steps, 2 runs (109 atoms): 3,146 to 4,956 s each on 16 vCPUs (AMD EPYC, Intel Xeon).", "rev-vdW-DF2 relaxation of a slab in our DFT code (96 atoms): 72 s on 16 vCPUs (Intel Xeon).", "rev-vdW-DF2 single point on a slab in our DFT code, with a search for lower electronic states, 2 runs (96 atoms): 53 to 339 s each on 16 vCPUs (AMD EPYC, Intel Xeon).", "r²SCAN+rVV10 single point on a slab in our DFT code, with a search for lower electronic states (96 atoms): 141 s on 16 vCPUs (AMD EPYC).", "optB88-vdW single point on a slab in our DFT code, with a search for lower electronic states (96 atoms): 53 s on 16 vCPUs (AMD EPYC).", "RPBE single point on a slab in our DFT code, with a search for lower electronic states (96 atoms): 125 s on 16 vCPUs (Intel Xeon).", "searches for saddles and their ends with a learned potential, and not DFT (109 atoms): 33 s on one shared H100.", "rev-vdW-DF2 single point on a slab in our DFT code, with a search for lower electronic states (109 atoms): 384 s on 32 vCPUs (Intel Xeon).", "r²SCAN+rVV10 single point on a slab in our DFT code, with a search for lower electronic states (109 atoms): 924 s on 32 vCPUs (Intel Xeon).", "optB88-vdW single point on a slab in our DFT code, with a search for lower electronic states (109 atoms): 352 s on 32 vCPUs (AMD EPYC).", "RPBE single point on a slab in our DFT code, with a search for lower electronic states (109 atoms): 301 s on 32 vCPUs (AMD EPYC).", "rev-vdW-DF2 force constants of an adsorbate by finite differences in our DFT code, 3 runs (109 atoms): 561 to 1,258 s each on 16 vCPUs (AMD EPYC)."]}